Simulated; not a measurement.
{"formula": "NbVMo2", "space_group": "Fm-3m", "property": "orbital make-up of the electronic states", "method": {"name": "r²SCAN, with Löwdin's projections of the states", "program": "our DFT code", "known_error": "In our tests on 61 crystals, our DFT code and VASP agreed within 0.05 eV on a centre and 1 point on a share nine times in ten, but another choice of orbitals often changes a share by 10 to 60% of itself, and typically moves a centre by 0.1 eV, or by 0.3 for an early metal's d and 0.7 for a metal's p."}, "notes": ["Our DFT code projects the states on free atoms' orbitals, made orthogonal by Löwdin's method, and our own script averages over energy, so counts and shares are approximate.", "A shell's centre is the mean energy of the middle 80% of its filled states, over all its element's atoms, and its marks are the means around their 10% and 90% points. Its count includes its share of the bonds, so a formally empty shell has one too.", "Energies are from the Fermi level, and states are counted down to −17 eV. A shell may have gaps between its marks, so its centre is a mean and needn't be a level. Weight in a distant band can pull a mark far out, and the centre too.", "Densities of states are of both spins, and are converged to about 5%, except beside narrow peaks and in dips. Those at the Fermi level are averaged over about 0.1 eV, so beside a steep edge they take in its tail.", "The rest of the states lies in shells that aren't named, such as most elements' outer s, or in no orbital, as between the atoms. Most metals' empty p shells aren't projected on, so their neighbours' counts and shares take in part of that weight."], "structure": {"cell": {"a": 6.283}, "sites": [["Nb", "4a", 0, 0, 0], ["V", "4b", 0.5, 0.5, 0.5], ["Mo", "8c", 0.25, 0.25, 0.25]], "relaxed_in": "r²SCAN", "starting_structure": "a calculated one from the Alexandria database"}, "values": {"filled_shells": {"Nb 4d": {"electrons_per_atom": 4.3, "centre_eV": -2.24, "lower_mark_eV": -3.9, "upper_mark_eV": -0.6}, "V 3d": {"electrons_per_atom": 3.8, "centre_eV": -1.52, "lower_mark_eV": -3.3, "upper_mark_eV": -0.4}, "Mo 4d": {"electrons_per_atom": 5.3, "centre_eV": -2.07, "lower_mark_eV": -3.8, "upper_mark_eV": -0.6}}, "states_at_the_fermi_level_per_eV_per_atom": 0.6, "mean_states_per_eV_per_atom_in_ranges_from_the_fermi_level": {"−1.5 to 0 eV": 1.33, "−0.3 to 0 eV": 0.8, "0 to 0.3 eV": 0.56, "0 to 1.5 eV": 0.58}, "shares_at_the_fermi_level_percent": {"Mo 4d": 37, "V 3d": 26, "Nb 4d": 16, "the rest": 21}, "states_at_the_fermi_level_per_eV_per_atom_of_its_element": {"Nb 4d": 0.38, "V 3d": 0.62, "Mo 4d": 0.45}}, "ground_state": {"method": "r²SCAN", "program": "our DFT code", "energy_above_hull_meV_per_atom": 36, "magnetic_order": "none"}, "notes_on_the_results": {"notes": ["Within 1.5 eV of the Fermi level the density of states, per eV and atom and averaged over about 0.1 eV, is highest (1.90) at −0.70 eV. It stays above half of that from −2.38 to −0.23 eV, which reaches beyond those 1.5 eV. Within 1.5 eV of the Fermi level it is lowest (0.37) at +0.65 eV.", "The remaining notes are on the crystal's structure and ground state.", "Another structure of this formula, one from Alexandria in space group Pmma, lies 8 meV per atom below the crystal."]}, "run_times": {"this_property": ["Our DFT code, r²SCAN single point with density of states (4 atoms, 10×10×10 k-mesh, 18×18×18 k-mesh for the density of states): 12 s on 4 vCPUs (Intel Xeon)."]}}